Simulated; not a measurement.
{"formula": "Li2WO3(TeO3)", "space_group": "P2_1/c", "property": "relaxed structure and ground state", "method": {"name": "r²SCAN+rVV10", "program": "dft", "spin_orbit_shift_from": {"band gap": "r²SCAN+rVV10+SOC", "formation energy": "r²SCAN+rVV10+SOC"}, "in_general": "The crystal is relaxed with density functional theory in a plane-wave PAW code, using r²SCAN+rVV10, with spin. That is r²SCAN, a meta-GGA functional, with the nonlocal rVV10 term for dispersion forces. DFT starts from a learned potential's guess (PET-MAD or PET-OMat) where that lies near the starting structure, and from the starting structure too where the guess goes far. A few collinear magnetic orders are tried wherever a moment survives, and the relaxation keeps the starting symmetry unless such an order lowers it. All this is at 0 K, for perfectly ordered crystals, without zero-point energy, spin–orbit coupling or a Hubbard U.", "caveats": ["The edges weren't searched for, so the gap with spin–orbit coupling may be narrower."]}, "structure": {"cell": {"a": 5.366, "b": 12.821, "c": 8.461, "beta": 124.9}, "sites": [["Li", "4e", 0.0433, 0.0705, 0.2375], ["Li", "4e", 0.2609, 0.1481, 0.0182], ["W", "4e", 0.4752, 0.0919, 0.7572], ["Te", "4e", 0.1834, 0.7015, 0.9342], ["O", "4e", 0.1511, 0.0549, 0.758], ["O", "4e", 0.1911, 0.6922, 0.7083], ["O", "4e", 0.2197, 0.2486, 0.6911], ["O", "4e", 0.3059, 0.0233, 0.1603], ["O", "4e", 0.3181, 0.0933, 0.5081], ["O", "4e", 0.3338, 0.6572, 0.469]], "relaxed_in": "r²SCAN+rVV10", "starting_structure": "a measured one from the Crystallography Open Database", "before_relaxation": {"space_group": "P2_1/c", "cell": {"a": 5.395, "b": 12.944, "c": 8.527, "beta": 124.87}, "sites": [["Li", "4e", 0.043, 0.068, 0.2361], ["Li", "4e", 0.265, 0.146, 0.0212], ["W", "4e", 0.4721, 0.0929, 0.7549], ["Te", "4e", 0.1828, 0.7042, 0.9321], ["O", "4e", 0.1566, 0.0557, 0.7604], ["O", "4e", 0.1961, 0.6929, 0.7114], ["O", "4e", 0.2197, 0.2482, 0.6932], ["O", "4e", 0.3086, 0.0201, 0.1636], ["O", "4e", 0.3123, 0.0929, 0.5081], ["O", "4e", 0.331, 0.6574, 0.4691]]}}, "values": {"volume_Å3_per_atom": 11.93, "density_g_per_cm3": 5.86, "formation_energy_eV_per_atom": -2.047, "cohesive_energy_eV_per_atom": 5.17, "band_gap_eV": 3.95, "least_direct_gap_eV": 3.99, "formation_energy_with_spin_orbit_eV_per_atom": -2.036, "band_gap_with_spin_orbit_eV": 3.84, "magnetic_order": "none"}, "measured": ["Measured at 293 K: a = 5.395 Å, b = 12.944 Å, c = 8.527 Å and β = 124.87° (Nguyen and Halasyamani, Inorganic Chemistry, 2012; COD 4330276). The relaxed volume is 2.3% smaller. In the measured cell, the relaxed fractional coordinates put every atom within 0.05 Å of its measured place."], "notes_on_the_results": {"notes": ["Relaxed Li₂WO₃(TeO₃): space group P2_1/c, 40 atoms in the primitive cell, 11.93 Å³ per atom, 5.86 g/cm³", "Neighbours: Li1 has 5 O (4 at 1.91 to 2.08 and 1 at 2.62 Å) [1 more O at 3.01 Å]. Li2 has 5 O at 1.93 to 2.27 Å. W has 6 O (3 at 1.76 to 1.81 and 3 at 2.09 to 2.31 Å) [WO₆ octahedron, uneven bonds, angles 76 to 104°]. Te has 4 O (1 at 1.88, 2 at 1.94 and 1 at 2.46 Å) [TeO₃ trigonal pyramid]. O1 has 1 W at 1.81 Å, 2 Li at 1.93 and 2.27 Å and 1 Te at 2.46 Å. O2 has 1 Te at 1.94 Å, 1 W at 2.09 Å and 1 Li at 2.13 Å. O3 has 1 Te at 1.88 Å, 2 Li at 2.08 and 2.62 Å and 1 W at 2.31 Å. O4 has 1 W at 1.76 Å and 2 Li at 1.93 and 1.96 Å. O5 has 1 W at 1.77 Å and 1 Li at 1.91 Å. O6 has 1 Te at 1.94 Å, 2 Li at 2.08 and 2.12 Å and 1 W at 2.10 Å. The shortest Li–Li distance is 2.88 Å and Li–W 3.10 Å.", "Formation energy: −2.047 eV per atom, from bcc Li (space group Im-3m), bcc W (space group Im-3m), trigonal Te (space group P3_121) and O₂ molecules.", "Magnetism: no moments survive from a start with parallel spins.", "Band gap (r²SCAN+rVV10): 3.95 eV, indirect, from Γ to a point near k = (0.02, 0.06, −0.41). The least direct gap is 3.99 eV, at Γ. Here k is in the reciprocal axes of the conventional cell.", "Band gap in r²SCAN+rVV10, with spin–orbit coupling: 3.84 eV, against 3.95 eV without it. The edges weren't searched for, so the gap with it may be narrower. With it the least direct gap is 3.88 eV.", "In r²SCAN+rVV10 the coupling raises the formation energy by 0.011 eV per atom, to −2.036."]}, "run_times": {"this_calculation": ["The learned potential PET-MAD, first guess at the structure, which DFT may not use (40 atoms): 13 s on 4 vCPUs (Intel Xeon).", "r²SCAN+rVV10 single point, 3 runs (40 atoms): from 11 s (80 k-points) to 17 s (18 k-points) on 16 vCPUs, summing to 42 s.", "r²SCAN+rVV10 relaxation (40 atoms, 20 k-points, 10 steps): 45 s on 16 vCPUs (Intel Xeon).", "r²SCAN+rVV10 single point with band energies, 2 runs (40 atoms, 20 k-points): 10 s (bands at 22 k-points) and 36 s (bands at 80 k-points) on 16 vCPUs (AMD EPYC).", "r²SCAN+rVV10+SOC single point with band energies (40 atoms, 18 k-points, bands at 12 k-points): 63 s on 16 vCPUs (Intel Xeon).", "Together these used 53 vCPU-minutes."]}}